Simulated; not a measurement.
{"material": "amorphous Ta₄₃Zr₃₈Ti₁₉ oxide", "family": "optical oxide films and glasses", "design": {"base": "Ta", "second": "Zr", "second_percent": 38, "third": "Ti", "third_percent": 19, "fourth": null, "fourth_percent": 0}, "nominal_atomic_percent": {"O": 68.9, "Ta": 13.37, "Ti": 5.91, "Zr": 11.82}, "method": "One cell of this glass, which learned potentials quenched from the melt and DFT then relaxed. One cell's values scatter about the glass's. Springs kept the hot anions from pairing. So fast a quench leaves more disorder than a real glass has, and the composition may really crystallise or unmix. VASP then calculated the cells in r²SCAN+rVV10 at one k-point, without spin. A cell counts as relaxed if no force is over 0.15 eV/Å. A learned potential proposes how the ions follow a strain or a field, and directions in which it slides are pinned. That can leave one cell's modulus a fifth too high. The moduli are Voigt's averages, an upper bound. Neighbours are counted within 1.32 times the cation's usual distance to its three nearest anions, and their means are over the cations. The mean bond length averages each kind of bond's median. The formation energy is from the elements' crystals and molecules, whose runs had their own cutoff and k-meshes, with no correction. The electrons' responses are plain r²SCAN's. The spectrum is of independent electrons on a finer mesh, with the empty bands raised by HSE06's shift. Tauc's line is fitted where α is 30,000 to 200,000 per cm, and no gap is given where it ends well below the cells' lowest transitions. The index is at 633 nm, from ε∞ in a finite field, with that spectrum's dispersion.", "check_against_measurements": {"summary": "Against measurements on dense films and bulk glasses of oxides and oxynitrides, this method's mean error, and its root-mean-square error in a change, were: density 1% low and 5% (45 cases); Young's modulus 18% low and 21% (29 cases); index 1% high and 3% (34 cases); dielectric constant κ 3% low and 37% (76 cases); Tauc gap 13% low and 23% (31 cases, and 1 with no value). Over amorphous materials of all sorts, they were 1% high and 2% for 50 bond lengths, and 1% high and 13% for 53 coordination numbers. No formation energy or thermal conductivity was compared.", "properties": {"density": {"bar": "met", "least_change_taken_as_resolved": "12%"}, "Young's modulus": {"bar": "missed, with an error in a change of 21% (23% among films), against a bar of 11% and 64% for predicting no change", "least_change_taken_as_resolved": "26%"}, "refractive index": {"bar": "missed, with an error in a change of 4.1% among films, against a bar of 3.5% and 19% for predicting no change", "least_change_taken_as_resolved": "7%"}, "dielectric constant κ": {"bar": "missed, with an error in a change of 37% (45% among films), against a bar of 15% and 90% for predicting no change", "least_change_taken_as_resolved": "57%"}, "Tauc gap": {"bar": "missed, with an error in a change of 23%, against a bar of 9% and 39% for predicting no change", "least_change_taken_as_resolved": "26%"}, "mean bond length": {"bar": "missed, with an error in a change of 2.7% among films, against a bar of 2% and 22% for predicting no change", "least_change_taken_as_resolved": "4%"}, "mean coordination number": {"bar": "missed, with an error in a change of 13% (15% among films), against a bar of 10% and 69% for predicting no change", "least_change_taken_as_resolved": "17%"}}}, "known_limit": "In the comparison with measurements, five of nine films with much La or Zr had a calculated κ of 1.6 to 1.8 times the measured one, though two of LaLuO₃ had a third too little. So a rise in κ that comes from adding either may not be real.", "atoms_in_the_cell": {"O": 66, "Ta": 12, "Ti": 6, "Zr": 12}, "density_g_per_cm3": 6.517, "youngs_modulus_gpa": 101.147, "mean_coordination": 6.133, "mean_bond_length_angstrom": 2.05, "formation_energy_ev_per_atom": -3.32, "static_dielectric_constant": 23.972, "refractive_index": 2.231, "tauc_gap_ev": 4.519, "bulk_modulus_gpa": 99.564, "shear_modulus_gpa": 38.006, "electronic_dielectric_constant": 4.774, "hse06_gap_between_levels_at_gamma_ev": 4.49, "failures": [], "structure_from_the_learned_potential": {"cubic_cell_side_angstrom": 10.561, "positions_angstrom": {"O": [[9.462, 8.639, 1.932], [0.168, 9.968, 0.024], [4.372, 7.925, 10.4], [0.194, 9.874, 5.565], [8.881, 8.324, 9.379], [4.025, 8.331, 4.944], [7.479, 3.874, 2.792], [0.263, 0.852, 2.529], [10.271, 3.419, 1.344], [8.546, 2.818, 6.986], [8.181, 0.08, 6.873], [6.782, 9.262, 0.237], [5.334, 10.152, 8.213], [0.049, 4.116, 7.098], [1.603, 8.627, 3.23], [4.795, 4.667, 4.299], [5.989, 6.712, 4.977], [0.964, 8.267, 7.883], [6.98, 4.445, 5.482], [6.532, 8.991, 6.35], [7.101, 6.91, 2.368], [2.958, 6.166, 3.621], [5.327, 10.557, 5.128], [2.038, 1.562, 0.113], [4.277, 3.104, 9.703], [2.145, 3.514, 3.636], [9.157, 6.282, 6.705], [0.373, 5.384, 5.074], [2.904, 10.342, 6.384], [7.694, 0.696, 9.322], [1.454, 3.911, 9.323], [1.917, 7.17, 5.722], [0.39, 0.655, 8.211], [8.626, 1.236, 1.285], [4.396, 2.794, 2.422], [8.779, 0.827, 4.088], [8.046, 9.078, 4.394], [9.249, 6.404, 0.682], [5.244, 5.25, 1.803], [4.734, 0.662, 0.24], [10.005, 3.245, 4.429], [6.605, 2.003, 4.825], [1.234, 7.362, 0.049], [8.345, 5.918, 4.156], [4.381, 5.491, 9.494], [10.12, 5.817, 9.058], [4.686, 4.698, 7.034], [4.139, 2.344, 5.285], [2.408, 4.866, 1.127], [0.272, 5.997, 2.466], [6.252, 0.649, 2.667], [6.101, 2.382, 7.658], [2.276, 6.077, 8.437], [4.745, 8.323, 2.337], [9.751, 2.508, 9.371], [7.545, 4.522, 8.998], [2.742, 9.963, 8.967], [6.768, 2.706, 10.513], [3.444, 0.201, 3.259], [10.019, 7.696, 4.19], [2.735, 2.281, 8.046], [7.296, 7.342, 7.848], [2.393, 4.666, 6.408], [6.752, 6.432, 10.371], [1.098, 2.059, 6.153], [4.043, 7.739, 7.369]], "Ta": [[7.868, 2.565, 8.696], [4.557, 9.427, 6.628], [7.331, 0.128, 5.215], [5.595, 3.232, 6.089], [3.435, 1.132, 9.603], [4.812, 1.415, 3.66], [3.284, 4.334, 8.487], [6.496, 5.355, 3.515], [0.723, 2.567, 8.02], [1.195, 9.956, 7.09], [5.895, 7.788, 0.916], [3.413, 4.493, 2.621]], "Ti": [[8.346, 6.384, 9.107], [1.275, 3.598, 5.208], [1.092, 6.856, 3.994], [9.126, 6.882, 2.562], [3.402, 8.951, 3.366], [10.171, 8.313, 0.156]], "Zr": [[7.719, 7.423, 5.685], [0.06, 1.302, 0.583], [5.827, 4.519, 10.435], [6.724, 0.773, 0.693], [0.716, 6.163, 7.092], [9.009, 4.417, 5.735], [0.45, 5.162, 0.411], [3.856, 6.291, 5.615], [9.031, 2.541, 2.824], [7.301, 9.457, 8.349], [2.772, 7.873, 9.274], [10.113, 9.821, 3.621]]}}, "structure_relaxed_by_dft": {"cubic_cell_side_angstrom": 10.551, "positions_angstrom": {"O": [[9.462, 8.626, 1.925], [0.176, 9.956, 0.015], [4.35, 7.908, 10.406], [0.18, 9.851, 5.57], [8.859, 8.31, 9.375], [4.029, 8.329, 4.947], [7.468, 3.879, 2.768], [0.286, 0.847, 2.534], [10.264, 3.41, 1.344], [8.534, 2.832, 6.977], [8.159, 0.085, 6.869], [6.768, 9.242, 0.23], [5.3, 10.192, 8.215], [0.054, 4.116, 7.093], [1.599, 8.619, 3.237], [4.785, 4.663, 4.299], [5.982, 6.712, 4.974], [0.939, 8.248, 7.881], [6.977, 4.446, 5.452], [6.503, 8.981, 6.367], [7.099, 6.918, 2.379], [2.967, 6.188, 3.609], [5.319, 10.549, 5.125], [2.067, 1.518, 0.058], [4.287, 3.081, 9.688], [2.145, 3.523, 3.626], [9.147, 6.281, 6.696], [0.38, 5.381, 5.076], [2.883, 10.341, 6.332], [7.688, 0.687, 9.312], [1.454, 3.893, 9.327], [1.916, 7.18, 5.719], [0.382, 0.654, 8.207], [8.64, 1.219, 1.283], [4.412, 2.815, 2.407], [8.778, 0.826, 4.089], [8.026, 9.066, 4.391], [9.235, 6.385, 0.686], [5.225, 5.292, 1.809], [4.738, 0.651, 0.257], [9.998, 3.246, 4.412], [6.595, 2.014, 4.805], [1.228, 7.35, 0.05], [8.346, 5.923, 4.159], [4.384, 5.47, 9.496], [10.1, 5.811, 9.052], [4.694, 4.699, 7.028], [4.13, 2.349, 5.27], [2.404, 4.871, 1.118], [0.274, 5.998, 2.47], [6.265, 0.637, 2.683], [6.085, 2.371, 7.655], [2.264, 6.054, 8.443], [4.755, 8.323, 2.361], [9.734, 2.51, 9.364], [7.52, 4.515, 8.995], [2.731, 9.941, 8.905], [6.779, 2.69, 10.513], [3.437, 0.208, 3.242], [10.009, 7.688, 4.188], [2.742, 2.299, 8.021], [7.277, 7.33, 7.845], [2.402, 4.667, 6.396], [6.749, 6.419, 10.373], [1.099, 2.05, 6.153], [4.044, 7.725, 7.367]], "Ta": [[7.855, 2.557, 8.691], [4.532, 9.43, 6.623], [7.315, 0.128, 5.203], [5.596, 3.236, 6.078], [3.498, 1.128, 9.552], [4.803, 1.426, 3.649], [3.28, 4.331, 8.465], [6.491, 5.349, 3.51], [0.713, 2.567, 8.025], [1.197, 9.947, 7.093], [5.878, 7.766, 0.929], [3.411, 4.508, 2.616]], "Ti": [[8.323, 6.371, 9.111], [1.284, 3.584, 5.205], [1.094, 6.848, 3.998], [9.12, 6.873, 2.559], [3.397, 8.95, 3.369], [10.16, 8.306, 0.148]], "Zr": [[7.708, 7.425, 5.69], [0.103, 1.3, 0.602], [5.832, 4.501, 10.435], [6.734, 0.756, 0.711], [0.704, 6.172, 7.092], [9.014, 4.426, 5.719], [0.445, 5.143, 0.413], [3.864, 6.293, 5.607], [9.012, 2.529, 2.819], [7.274, 9.451, 8.355], [2.762, 7.864, 9.268], [10.106, 9.802, 3.628]]}}, "run_times": ["melt and quench on the learned potential PET-MAD-S 1.6 (with VASP's single points, to correct its pressure), 6 runs (96 to 103 atoms): 5,026 to 6,071 s each on 4 vCPUs (AMD EPYC, Intel Xeon).", "r²SCAN+rVV10 relaxation in VASP, 6 runs (96 to 103 atoms): 363 to 1,959 s each on 16 vCPUs (AMD EPYC, Intel Xeon).", "r²SCAN response to a field in VASP, 4 runs (96 to 103 atoms): 1,404 to 3,561 s each on 16 vCPUs (AMD EPYC, Intel Xeon).", "r²SCAN+rVV10 force constants in VASP, 4 runs (96 to 103 atoms): 602 to 1,223 s each on 16 vCPUs (AMD EPYC, Intel Xeon).", "r²SCAN+rVV10 elastic constants in VASP, 6 runs (96 to 103 atoms): 1,070 to 2,890 s each on 16 vCPUs (AMD EPYC, Intel Xeon).", "HSE06 levels in VASP, 4 runs (96 to 103 atoms): 188 to 369 s each on 16 vCPUs (AMD EPYC, Intel Xeon).", "r²SCAN optical spectrum in VASP, 4 runs (96 to 103 atoms): 704 to 1,036 s each on 16 vCPUs (AMD EPYC, Intel Xeon)."]}